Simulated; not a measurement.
{"material": "amorphous Mg₀.₉La₀.₁O₁.₀₅ on Ge", "family": "amorphous insulators on silicon, germanium and other cubic channels", "design": {"channel": "Ge", "host": "Mg", "guest": "La", "share": 0.1, "nitrogen": 0}, "what": "one periodic stack of amorphous Mg₀.₉La₀.₁O₁.₀₅ and Ge(001), with two interfaces", "formula": "La8Mg67Ge88O95", "method": "A stack is periodic, with two abrupt interfaces on Ge(001), and has no native oxide, interlayer, hydrogen or fixed charge. The insulator has just enough extra anions to take the electrons of the faces' cut bonds. The insulator was melted and quenched between the faces by the learned potential PET-MAD, with every mass set to 25 u, under restraints that keep the channel whole, its back bonds free of anions, the anions apart and the film unpolarised. Then r²SCAN relaxed it for up to about eight steps at one k-point, with the channel's inner planes held, and lined up the two sides by the potentials at their atoms. The insulator's edges are medians over 6 cells of the glass alone, which PET-MAD quenched and r²SCAN relaxed. They are from PBE0 with 1/ε∞ of exact exchange, in one snapshot of PET-MAD's zero-point and 300 K vibrations. The channel's edges are HSE06's at r²SCAN's lattice, with the valence edge raised as spin–orbit coupling raises r²SCAN's. The code is our DFT code, but for the channel's lattice and spin–orbit shift and the glass's ε∞, which are VASP's.", "check_against_measurements": {"summary": "This method failed its check, against internal photoemission from one group on 12 channels and photoemission from seven groups on silicon. Between channels, a change in the insulator's conduction edge over the channel's valence edge was 0.68 eV off (root mean square), where 0.5 was allowed and predicting no change gives 0.70. A change of insulator was 0.69 eV off for electrons, against 0.64, and 0.87 for holes, against 0.92. Without silica, both were about twice as far off as predicting no change. Against internal photoemission, the conduction edges of insulators other than silica lay 0.5 eV too low on silicon, on average, and 0.5 eV too high on germanium. Barriers for holes were 0.7 eV too high on average, and Al₂O₃'s and HfO₂'s on silicon 0.9 to 2.3 eV too high. Nine of the alloy channels weren't compared, SiGe among them. The channel's gap, which the barrier for electrons subtracts, is unchecked, as are the density, the permittivity and the bonds.", "properties": {}}, "caveats": ["The potential feels no long-range field, and it sets where the ions near the interface end up, and so the interface's dipole. Melting eight pairs again in r²SCAN moved their mean barriers by up to 0.7 eV, and the standard errors leave that out.", "A stack has a gap if r²SCAN gives it over 0.3 eV at its one k-point. The others are averaged in, and the mean is unsound if they are the majority.", "By our own rule, a cell is partly crystallised if its cations' strongest Bragg peak is over half a perfect crystal's. Glassy ones have 0.15 to 0.4 of it, and some lie between.", "The hybrid's gaps of these glasses can miss those of real films by about 2 eV either way. Silica's is 9.9 eV against a measured 8.9 (Afanas'ev and Stesmans, 2000)."], "this_stack": {"electron_barrier_ev": 2.201, "hole_barrier_ev": 2.796, "r2scan_gap_at_one_k_point_ev": 0.584}, "mean_of_all_stacks": {"electron_barrier_ev": 2.518, "hole_barrier_ev": 2.481, "percent_with_a_gap": 90.0}, "partly_crystallised": false, "strongest_bragg_peak_of_the_cations": 0.16, "mean_atom_of_the_channel_faces": {"bonds_to_insulator_anions": 2.125, "bonds_to_insulator_cations": 0.188, "bonds_along_the_face": 0.0, "share_with_under_four_bonds": 0.0}, "largest_force_left_ev_angstrom": 0.132, "quench_ps": 13.8, "structure_from_learned_potential": {"lattice_angstrom": [[11.361, 0.0, 0.0], [0.0, 11.361, 0.0], [0.0, 0.0, 33.419]], "sites_fractional": [["Ge", 0.9843, 0.9767, 0.4187], ["Ge", 0.2797, 0.2658, 0.4284], ["Ge", 0.0264, 0.5358, 0.4243], ["Ge", 0.2389, 0.7444, 0.4336], ["Ge", 0.5267, 0.0132, 0.4275], ["Ge", 0.7411, 0.2332, 0.4297], ["Ge", 0.475, 0.5123, 0.4446], ["Ge", 0.7706, 0.7644, 0.4227], ["Ge", 0.1334, 0.379, 0.3868], ["Ge", 0.3877, 0.1289, 0.3843], ["Ge", 0.1324, 0.8654, 0.3821], ["Ge", 0.3813, 0.6316, 0.3882], ["Ge", 0.6196, 0.3877, 0.3905], ["Ge", 0.8746, 0.1291, 0.3825], ["Ge", 0.6308, 0.8774, 0.3825], ["Ge", 0.8861, 0.634, 0.3793], ["Ge", 0.0054, 0.255, 0.3423], ["Ge", 0.255, 0.0031, 0.3424], ["Ge", 0.0056, 0.7554, 0.3373], ["Ge", 0.2558, 0.5045, 0.3426], ["Ge", 0.5101, 0.2576, 0.3418], ["Ge", 0.7519, 0.0034, 0.3396], ["Ge", 0.5019, 0.7515, 0.3419], ["Ge", 0.7515, 0.4977, 0.3427], ["Ge", 0.125, 0.125, 0.2975], ["Ge", 0.375, 0.375, 0.2975], ["Ge", 0.125, 0.625, 0.2975], ["Ge", 0.375, 0.875, 0.2975], ["Ge", 0.625, 0.125, 0.2975], ["Ge", 0.875, 0.375, 0.2975], ["Ge", 0.625, 0.625, 0.2975], ["Ge", 0.875, 0.875, 0.2975], ["Ge", 0.0, 0.0, 0.255], ["Ge", 0.25, 0.25, 0.255], ["Ge", 0.0, 0.5, 0.255], ["Ge", 0.25, 0.75, 0.255], ["Ge", 0.5, 0.0, 0.255], ["Ge", 0.75, 0.25, 0.255], ["Ge", 0.5, 0.5, 0.255], ["Ge", 0.75, 0.75, 0.255], ["Ge", 0.125, 0.375, 0.2125], ["Ge", 0.375, 0.125, 0.2125], ["Ge", 0.125, 0.875, 0.2125], ["Ge", 0.375, 0.625, 0.2125], ["Ge", 0.625, 0.375, 0.2125], ["Ge", 0.875, 0.125, 0.2125], ["Ge", 0.625, 0.875, 0.2125], ["Ge", 0.875, 0.625, 0.2125], ["Ge", 0.0, 0.25, 0.17], ["Ge", 0.25, 0.0, 0.17], ["Ge", 0.0, 0.75, 0.17], ["Ge", 0.25, 0.5, 0.17], ["Ge", 0.5, 0.25, 0.17], ["Ge", 0.75, 0.0, 0.17], ["Ge", 0.5, 0.75, 0.17], ["Ge", 0.75, 0.5, 0.17], ["Ge", 0.125, 0.125, 0.1275], ["Ge", 0.375, 0.375, 0.1275], ["Ge", 0.125, 0.625, 0.1275], ["Ge", 0.375, 0.875, 0.1275], ["Ge", 0.625, 0.125, 0.1275], ["Ge", 0.875, 0.375, 0.1275], ["Ge", 0.625, 0.625, 0.1275], ["Ge", 0.875, 0.875, 0.1275], ["Ge", 0.0011, 0.9974, 0.0867], ["Ge", 0.2407, 0.2587, 0.0868], ["Ge", 0.0026, 0.4983, 0.0832], ["Ge", 0.255, 0.7486, 0.0827], ["Ge", 0.5026, 0.9965, 0.0837], ["Ge", 0.758, 0.2442, 0.0833], ["Ge", 0.5079, 0.4987, 0.0851], ["Ge", 0.7499, 0.7474, 0.0864], ["Ge", 0.1301, 0.3801, 0.0384], ["Ge", 0.3666, 0.1332, 0.0486], ["Ge", 0.1245, 0.8784, 0.0431], ["Ge", 0.3936, 0.6281, 0.0417], ["Ge", 0.6419, 0.3821, 0.0421], ["Ge", 0.8944, 0.1249, 0.0414], ["Ge", 0.6362, 0.87, 0.0417], ["Ge", 0.8731, 0.625, 0.0432], ["Ge", 0.0141, 0.2482, 0.9903], ["Ge", 0.2223, 0.0378, 0.005], ["Ge", 0.9826, 0.7642, 0.0029], ["Ge", 0.2908, 0.4879, 0.9997], ["Ge", 0.4829, 0.2729, 0.0112], ["Ge", 0.7829, 0.9748, 0.0013], ["Ge", 0.5397, 0.7256, 0.9971], ["Ge", 0.7535, 0.5162, 0.9927], ["Mg", 0.7439, 0.7003, 0.6422], ["O", 0.3692, 0.6868, 0.8783], ["O", 0.704, 0.6925, 0.4624], ["O", 0.565, 0.7116, 0.6455], ["Mg", 0.494, 0.5654, 0.6679], ["O", 0.8068, 0.4839, 0.5293], ["Mg", 0.9996, 0.2148, 0.8382], ["O", 0.7002, 0.017, 0.9592], ["Mg", 0.0747, 0.5358, 0.8379], ["O", 0.5518, 0.9918, 0.6592], ["Mg", 0.8015, 0.2847, 0.7408], ["O", 0.4272, 0.8983, 0.5752], ["O", 0.4801, 0.5517, 0.7977], ["O", 0.3632, 0.1986, 0.911], ["O", 0.2397, 0.0452, 0.629], ["O", 0.3228, 0.8129, 0.6608], ["Mg", 0.1191, 0.9888, 0.5872], ["O", 0.0231, 0.6181, 0.7402], ["O", 0.3483, 0.5603, 0.7017], ["O", 0.207, 0.8426, 0.9014], ["Mg", 0.9038, 0.6632, 0.7779], ["O", 0.4654, 0.7956, 0.812], ["O", 0.196, 0.6176, 0.8079], ["Mg", 0.3195, 0.2349, 0.7169], ["Mg", 0.6819, 0.4554, 0.9025], ["Mg", 0.1741, 0.0533, 0.821], ["O", 0.2892, 0.9749, 0.964], ["La", 0.784, 0.4042, 0.6324], ["O", 0.2357, 0.4002, 0.6144], ["Mg", 0.547, 0.3212, 0.7058], ["Mg", 0.921, 0.1874, 0.577], ["La", 0.0779, 0.1938, 0.6614], ["O", 0.9761, 0.3314, 0.6208], ["O", 0.3181, 0.3852, 0.5318], ["Mg", 0.4102, 0.0943, 0.6541], ["O", 0.3836, 0.6575, 0.5691], ["O", 0.1133, 0.5337, 0.5372], ["Mg", 0.6456, 0.0748, 0.702], ["O", 0.9032, 0.7843, 0.5376], ["O", 0.1203, 0.1307, 0.8756], ["Mg", 0.5995, 0.8588, 0.8457], ["Mg", 0.1446, 0.7699, 0.7863], ["O", 0.6329, 0.7404, 0.5573], ["O", 0.666, 0.7072, 0.8735], ["O", 0.1245, 0.1358, 0.9735], ["Mg", 0.4724, 0.2043, 0.7873], ["O", 0.4954, 0.9698, 0.4773], ["Mg", 0.219, 0.9483, 0.6812], ["Mg", 0.4951, 0.8366, 0.6765], ["Mg", 0.9706, 0.6201, 0.686], ["Mg", 0.811, 0.925, 0.567], ["O", 0.6556, 0.0064, 0.5579], ["Mg", 0.0283, 0.8405, 0.7223], ["O", 0.7587, 0.258, 0.5815], ["O", 0.6412, 0.6174, 0.9761], ["Mg", 0.3386, 0.8535, 0.8603], ["Mg", 0.9091, 0.9305, 0.8194], ["O", 0.4951, 0.7816, 0.9508], ["Mg", 0.0746, 0.465, 0.5977], ["O", 0.7237, 0.6793, 0.772], ["O", 0.5136, 0.4792, 0.8989], ["O", 0.1465, 0.6172, 0.4519], ["O", 0.8119, 0.2538, 0.4769], ["O", 0.9607, 0.2403, 0.7224], ["Mg", 0.3578, 0.6464, 0.823], ["O", 0.8101, 0.5766, 0.6802], ["O", 0.929, 0.4939, 0.462], ["O", 0.9709, 0.7863, 0.6707], ["O", 0.6979, 0.4485, 0.8435], ["O", 0.7169, 0.5658, 0.6047], ["Mg", 0.2116, 0.0138, 0.4865], ["O", 0.393, 0.6035, 0.4798], ["Mg", 0.954, 0.0778, 0.7431], ["Mg", 0.6141, 0.0739, 0.5052], ["Mg", 0.5965, 0.8939, 0.6004], ["O", 0.1419, 0.8112, 0.5863], ["O", 0.5864, 0.46, 0.4793], ["Mg", 0.7181, 0.6108, 0.8276], ["Mg", 0.7018, 0.2637, 0.8517], ["O", 0.4501, 0.1678, 0.5983], ["Mg", 0.9323, 0.9067, 0.4993], ["Mg", 0.9729, 0.4408, 0.5163], ["O", 0.8739, 0.2317, 0.9653], ["La", 0.0552, 0.4156, 0.7487], ["O", 0.6455, 0.1112, 0.4458], ["Mg", 0.2397, 0.4629, 0.6686], ["Mg", 0.5159, 0.6557, 0.9049], ["O", 0.8975, 0.596, 0.8329], ["O", 0.5433, 0.1949, 0.971], ["O", 0.969, 0.8237, 0.7781], ["Mg", 0.2477, 0.5236, 0.4991], ["Mg", 0.3163, 0.7903, 0.6009], ["Mg", 0.2266, 0.6733, 0.909], ["O", 0.8149, 0.4884, 0.9425], ["Mg", 0.611, 0.1639, 0.5784], ["Mg", 0.4281, 0.4857, 0.7466], ["O", 0.1861, 0.3326, 0.7026], ["Mg", 0.728, 0.327, 0.527], ["O", 0.2001, 0.8227, 0.7318], ["Mg", 0.4857, 0.3175, 0.9229], ["O", 0.9671, 0.6085, 0.5961], ["O", 0.8411, 0.4463, 0.76], ["Mg", 0.4652, 0.3429, 0.5046], ["Mg", 0.0484, 0.6944, 0.5504], ["O", 0.5515, 0.8228, 0.7323], ["Mg", 0.1949, 0.2251, 0.9188], ["O", 0.21, 0.0712, 0.5427], ["O", 0.8933, 0.8771, 0.9785], ["La", 0.4788, 0.9978, 0.9422], ["Mg", 0.5235, 0.4328, 0.8393], ["Mg", 0.5537, 0.6206, 0.5925], ["Mg", 0.3477, 0.0489, 0.5774], ["Mg", 0.4141, 0.1352, 0.8598], ["Mg", 0.1993, 0.2481, 0.5282], ["La", 0.8918, 0.6985, 0.896], ["O", 0.5251, 0.2573, 0.8399], ["Mg", 0.3325, 0.4983, 0.578], ["O", 0.874, 0.2914, 0.8672], ["O", 0.7284, 0.9275, 0.8124], ["O", 0.3785, 0.376, 0.451], ["O", 0.0233, 0.2763, 0.5315], ["O", 0.3348, 0.1135, 0.8083], ["Mg", 0.7311, 0.5438, 0.7296], ["Mg", 0.801, 0.6419, 0.5597], ["Mg", 0.7102, 0.1865, 0.953], ["O", 0.5799, 0.234, 0.524], ["O", 0.2323, 0.8935, 0.8154], ["Mg", 0.9101, 0.9388, 0.652], ["Mg", 0.8552, 0.4029, 0.8183], ["O", 0.5547, 0.0831, 0.7572], ["O", 0.0062, 0.0745, 0.8018], ["O", 0.1299, 0.5964, 0.6617], ["Mg", 0.4007, 0.3182, 0.6193], ["O", 0.6952, 0.2477, 0.6964], ["O", 0.9783, 0.0589, 0.6145], ["O", 0.9001, 0.0435, 0.534], ["O", 0.4731, 0.4751, 0.6167], ["O", 0.3149, 0.0651, 0.7094], ["O", 0.0389, 0.0223, 0.4673], ["O", 0.0165, 0.6828, 0.96], ["O", 0.4759, 0.9686, 0.8749], ["O", 0.3935, 0.3753, 0.9816], ["O", 0.9386, 0.8759, 0.875], ["Mg", 0.0614, 0.7203, 0.6268], ["O", 0.6651, 0.287, 0.9108], ["La", 0.3848, 0.9459, 0.7636], ["O", 0.255, 0.8425, 0.4743], ["O", 0.7681, 0.2293, 0.7966], ["O", 0.7875, 0.0068, 0.7335], ["La", 0.0765, 0.9618, 0.9162], ["Mg", 0.5456, 0.6976, 0.7713], ["O", 0.2407, 0.557, 0.9564], ["Mg", 0.7162, 0.8576, 0.7554], ["O", 0.2354, 0.1884, 0.4716], ["O", 0.0648, 0.3433, 0.9444], ["O", 0.4265, 0.3207, 0.7512], ["Mg", 0.7526, 0.5341, 0.4768], ["Mg", 0.9525, 0.1601, 0.4951], ["O", 0.5765, 0.4923, 0.7136], ["O", 0.0765, 0.5863, 0.8926], ["Mg", 0.0774, 0.5199, 0.9451], ["Mg", 0.2452, 0.695, 0.695], ["La", 0.4783, 0.7787, 0.5173], ["O", 0.0385, 0.3765, 0.8157], ["O", 0.7747, 0.8668, 0.6219], ["Mg", 0.7075, 0.0768, 0.7833], ["O", 0.8779, 0.8735, 0.4434], ["O", 0.4235, 0.2613, 0.6723], ["Mg", 0.898, 0.3365, 0.9204], ["O", 0.0398, 0.0023, 0.6977]]}, "structure_after_r2scan": {"lattice_angstrom": [[11.361, 0.0, 0.0], [0.0, 11.361, 0.0], [0.0, 0.0, 33.419]], "sites_fractional": [["Ge", 0.9703, 0.9768, 0.4171], ["Ge", 0.267, 0.2632, 0.4266], ["Ge", 0.0154, 0.5366, 0.4229], ["Ge", 0.2269, 0.7461, 0.4308], ["Ge", 0.5257, 0.0128, 0.4265], ["Ge", 0.7249, 0.2411, 0.4252], ["Ge", 0.4544, 0.5135, 0.4444], ["Ge", 0.7585, 0.758, 0.4168], ["Ge", 0.1253, 0.3799, 0.3862], ["Ge", 0.3815, 0.1279, 0.3846], ["Ge", 0.1226, 0.8693, 0.3812], ["Ge", 0.374, 0.634, 0.3879], ["Ge", 0.6068, 0.3933, 0.3879], ["Ge", 0.8672, 0.134, 0.3818], ["Ge", 0.6229, 0.8787, 0.3798], ["Ge", 0.8803, 0.6303, 0.3763], ["Ge", 0.0028, 0.2533, 0.341], ["Ge", 0.2527, 0.0016, 0.3416], ["Ge", 0.0027, 0.7534, 0.3362], ["Ge", 0.2529, 0.5032, 0.3423], ["Ge", 0.5064, 0.2544, 0.341], ["Ge", 0.7501, 0.0028, 0.3386], ["Ge", 0.4979, 0.7489, 0.3403], ["Ge", 0.7471, 0.493, 0.3406], ["Ge", 0.125, 0.125, 0.2975], ["Ge", 0.375, 0.375, 0.2975], ["Ge", 0.125, 0.625, 0.2975], ["Ge", 0.375, 0.875, 0.2975], ["Ge", 0.625, 0.125, 0.2975], ["Ge", 0.875, 0.375, 0.2975], ["Ge", 0.625, 0.625, 0.2975], ["Ge", 0.875, 0.875, 0.2975], ["Ge", 0.0, 0.0, 0.255], ["Ge", 0.25, 0.25, 0.255], ["Ge", 0.0, 0.5, 0.255], ["Ge", 0.25, 0.75, 0.255], ["Ge", 0.5, 0.0, 0.255], ["Ge", 0.75, 0.25, 0.255], ["Ge", 0.5, 0.5, 0.255], ["Ge", 0.75, 0.75, 0.255], ["Ge", 0.125, 0.375, 0.2125], ["Ge", 0.375, 0.125, 0.2125], ["Ge", 0.125, 0.875, 0.2125], ["Ge", 0.375, 0.625, 0.2125], ["Ge", 0.625, 0.375, 0.2125], ["Ge", 0.875, 0.125, 0.2125], ["Ge", 0.625, 0.875, 0.2125], ["Ge", 0.875, 0.625, 0.2125], ["Ge", 0.0, 0.25, 0.17], ["Ge", 0.25, 0.0, 0.17], ["Ge", 0.0, 0.75, 0.17], ["Ge", 0.25, 0.5, 0.17], ["Ge", 0.5, 0.25, 0.17], ["Ge", 0.75, 0.0, 0.17], ["Ge", 0.5, 0.75, 0.17], ["Ge", 0.75, 0.5, 0.17], ["Ge", 0.125, 0.125, 0.1275], ["Ge", 0.375, 0.375, 0.1275], ["Ge", 0.125, 0.625, 0.1275], ["Ge", 0.375, 0.875, 0.1275], ["Ge", 0.625, 0.125, 0.1275], ["Ge", 0.875, 0.375, 0.1275], ["Ge", 0.625, 0.625, 0.1275], ["Ge", 0.875, 0.875, 0.1275], ["Ge", 0.9979, 0.999, 0.0859], ["Ge", 0.2375, 0.2595, 0.0868], ["Ge", 0.0006, 0.4994, 0.0832], ["Ge", 0.252, 0.7504, 0.0828], ["Ge", 0.4981, 0.9989, 0.0837], ["Ge", 0.7541, 0.2463, 0.0833], ["Ge", 0.5047, 0.5009, 0.0847], ["Ge", 0.7459, 0.7492, 0.0859], ["Ge", 0.1203, 0.3754, 0.0373], ["Ge", 0.3569, 0.1295, 0.0476], ["Ge", 0.1179, 0.8758, 0.0418], ["Ge", 0.3832, 0.6243, 0.0408], ["Ge", 0.6318, 0.3778, 0.0409], ["Ge", 0.8822, 0.1217, 0.0405], ["Ge", 0.6259, 0.8688, 0.0409], ["Ge", 0.8665, 0.6228, 0.0427], ["Ge", 0.9986, 0.2417, 0.9893], ["Ge", 0.2137, 0.033, 0.0026], ["Ge", 0.9734, 0.7624, 0.0019], ["Ge", 0.2786, 0.4843, 0.9986], ["Ge", 0.4711, 0.2686, 0.0102], ["Ge", 0.7712, 0.973, 0.9998], ["Ge", 0.527, 0.7238, 0.9966], ["Ge", 0.7397, 0.5161, 0.9926], ["Mg", 0.7028, 0.6945, 0.6407], ["O", 0.3382, 0.6882, 0.8788], ["O", 0.6946, 0.6874, 0.4569], ["O", 0.5249, 0.7098, 0.6428], ["Mg", 0.4551, 0.5647, 0.667], ["O", 0.7842, 0.4846, 0.5267], ["Mg", 0.9674, 0.2114, 0.8369], ["O", 0.6928, 0.0146, 0.9566], ["Mg", 0.048, 0.5308, 0.8369], ["O", 0.5148, 0.9869, 0.6585], ["Mg", 0.7667, 0.2844, 0.7402], ["O", 0.394, 0.8937, 0.5753], ["O", 0.4463, 0.5488, 0.7973], ["O", 0.3381, 0.1997, 0.9098], ["O", 0.2, 0.0436, 0.6274], ["O", 0.2824, 0.804, 0.6586], ["Mg", 0.0864, 0.9825, 0.5849], ["O", 0.9937, 0.61, 0.7368], ["O", 0.3079, 0.5559, 0.7009], ["O", 0.1694, 0.843, 0.9003], ["Mg", 0.874, 0.6553, 0.7754], ["O", 0.4337, 0.7931, 0.8113], ["O", 0.1656, 0.6163, 0.8067], ["Mg", 0.286, 0.2285, 0.7159], ["Mg", 0.6575, 0.4517, 0.9021], ["Mg", 0.142, 0.0499, 0.8211], ["O", 0.2815, 0.9695, 0.9621], ["La", 0.7415, 0.3976, 0.6334], ["O", 0.1982, 0.3888, 0.6125], ["Mg", 0.5107, 0.3197, 0.7054], ["Mg", 0.887, 0.2024, 0.5771], ["La", 0.0448, 0.19, 0.66], ["O", 0.9388, 0.3274, 0.6199], ["O", 0.2906, 0.384, 0.5286], ["Mg", 0.3754, 0.0907, 0.6532], ["O", 0.3436, 0.6495, 0.5648], ["O", 0.0852, 0.5351, 0.5367], ["Mg", 0.6095, 0.0732, 0.7009], ["O", 0.8729, 0.7925, 0.5368], ["O", 0.0881, 0.1284, 0.8749], ["Mg", 0.5687, 0.8552, 0.8446], ["Mg", 0.1125, 0.7686, 0.7856], ["O", 0.6019, 0.7246, 0.5535], ["O", 0.6375, 0.7055, 0.8722], ["O", 0.1105, 0.1293, 0.9724], ["Mg", 0.4376, 0.2043, 0.7865], ["O", 0.5102, 0.96, 0.4756], ["Mg", 0.1838, 0.9423, 0.6795], ["Mg", 0.4544, 0.8315, 0.6758], ["Mg", 0.9351, 0.6165, 0.6833], ["Mg", 0.7833, 0.9336, 0.568], ["O", 0.6229, 0.0045, 0.5619], ["Mg", 0.9936, 0.8421, 0.7212], ["O", 0.7224, 0.2623, 0.5795], ["O", 0.6305, 0.6182, 0.9758], ["Mg", 0.3058, 0.8541, 0.8607], ["Mg", 0.876, 0.9252, 0.8177], ["O", 0.4801, 0.7773, 0.9502], ["Mg", 0.0382, 0.4699, 0.6013], ["O", 0.6906, 0.6767, 0.7706], ["O", 0.4885, 0.478, 0.8984], ["O", 0.1326, 0.6221, 0.4491], ["O", 0.7903, 0.2739, 0.4722], ["O", 0.9244, 0.2392, 0.7201], ["Mg", 0.326, 0.6458, 0.8235], ["O", 0.7729, 0.5767, 0.6791], ["O", 0.9173, 0.4969, 0.4604], ["O", 0.9455, 0.7838, 0.6691], ["O", 0.6694, 0.4472, 0.8424], ["O", 0.6777, 0.5565, 0.6035], ["Mg", 0.1839, 0.0134, 0.4848], ["O", 0.3699, 0.6056, 0.4775], ["Mg", 0.9168, 0.0777, 0.7416], ["Mg", 0.6346, 0.0667, 0.5052], ["Mg", 0.5634, 0.8991, 0.6039], ["O", 0.1103, 0.8074, 0.5836], ["O", 0.5659, 0.4606, 0.4778], ["Mg", 0.6899, 0.6097, 0.8267], ["Mg", 0.6731, 0.2619, 0.8507], ["O", 0.4146, 0.1659, 0.5961], ["Mg", 0.8851, 0.9034, 0.4943], ["Mg", 0.9492, 0.4386, 0.5154], ["O", 0.8587, 0.2256, 0.9629], ["La", 0.0239, 0.41, 0.7472], ["O", 0.6427, 0.1126, 0.4416], ["Mg", 0.2074, 0.4549, 0.6667], ["Mg", 0.4872, 0.6533, 0.9038], ["O", 0.87, 0.5934, 0.8313], ["O", 0.5265, 0.187, 0.9699], ["O", 0.9358, 0.8175, 0.7763], ["Mg", 0.226, 0.5377, 0.5016], ["Mg", 0.2829, 0.7818, 0.5988], ["Mg", 0.1957, 0.6753, 0.91], ["O", 0.7955, 0.4836, 0.9422], ["Mg", 0.574, 0.164, 0.5749], ["Mg", 0.3907, 0.4846, 0.7464], ["O", 0.1516, 0.3235, 0.6999], ["Mg", 0.6971, 0.3329, 0.5241], ["O", 0.1642, 0.8216, 0.7302], ["Mg", 0.4607, 0.3159, 0.9226], ["O", 0.9286, 0.6108, 0.5937], ["O", 0.8077, 0.4463, 0.7589], ["Mg", 0.4393, 0.334, 0.5022], ["Mg", 0.0124, 0.6941, 0.5487], ["O", 0.5144, 0.8184, 0.7311], ["Mg", 0.1712, 0.2192, 0.918], ["O", 0.1783, 0.0682, 0.5407], ["O", 0.8849, 0.8776, 0.9777], ["La", 0.468, 0.9926, 0.9407], ["Mg", 0.4952, 0.4314, 0.8391], ["Mg", 0.5156, 0.6139, 0.5901], ["Mg", 0.3145, 0.0443, 0.5762], ["Mg", 0.386, 0.1337, 0.8592], ["Mg", 0.1697, 0.2468, 0.5263], ["La", 0.8677, 0.6928, 0.8951], ["O", 0.4969, 0.2554, 0.8382], ["Mg", 0.2937, 0.491, 0.577], ["O", 0.8458, 0.2921, 0.8665], ["O", 0.6949, 0.9245, 0.8104], ["O", 0.3698, 0.3702, 0.4473], ["O", 0.9905, 0.2681, 0.5293], ["O", 0.3023, 0.1121, 0.8079], ["Mg", 0.6946, 0.5422, 0.7288], ["Mg", 0.7666, 0.6369, 0.5592], ["Mg", 0.6937, 0.1859, 0.9516], ["O", 0.5596, 0.2266, 0.5192], ["O", 0.2011, 0.8907, 0.8145], ["Mg", 0.8756, 0.9329, 0.6497], ["Mg", 0.8264, 0.4029, 0.8175], ["O", 0.52, 0.0841, 0.7555], ["O", 0.9746, 0.0701, 0.8], ["O", 0.0921, 0.5832, 0.6562], ["Mg", 0.3641, 0.3131, 0.6184], ["O", 0.6604, 0.2482, 0.695], ["O", 0.9294, 0.0445, 0.6039], ["O", 0.8149, 0.0438, 0.5173], ["O", 0.431, 0.4729, 0.6164], ["O", 0.2809, 0.0588, 0.7074], ["O", 0.0122, 0.019, 0.4674], ["O", 0.0048, 0.6825, 0.9583], ["O", 0.4487, 0.9674, 0.8737], ["O", 0.3841, 0.3735, 0.9806], ["O", 0.9065, 0.8718, 0.8734], ["Mg", 0.0286, 0.7183, 0.6243], ["O", 0.6376, 0.2838, 0.9097], ["La", 0.3506, 0.9431, 0.7633], ["O", 0.2446, 0.8486, 0.4702], ["O", 0.7392, 0.2248, 0.7955], ["O", 0.7515, 0.0045, 0.7318], ["La", 0.0388, 0.9621, 0.916], ["Mg", 0.5121, 0.6946, 0.771], ["O", 0.2245, 0.5516, 0.9554], ["Mg", 0.6812, 0.8544, 0.7537], ["O", 0.2181, 0.1858, 0.4694], ["O", 0.048, 0.3383, 0.9439], ["O", 0.389, 0.3191, 0.7501], ["Mg", 0.7363, 0.5305, 0.4735], ["Mg", 0.9138, 0.1606, 0.4911], ["O", 0.5391, 0.4916, 0.7126], ["O", 0.0505, 0.577, 0.8921], ["Mg", 0.0601, 0.5143, 0.9454], ["Mg", 0.202, 0.6887, 0.694], ["La", 0.4535, 0.7842, 0.517], ["O", 0.009, 0.3727, 0.8139], ["O", 0.7399, 0.8593, 0.6216], ["Mg", 0.6722, 0.0746, 0.7822], ["O", 0.865, 0.8671, 0.4371], ["O", 0.3901, 0.2567, 0.6712], ["Mg", 0.883, 0.3351, 0.9192], ["O", 0.0004, 0.0027, 0.6942]]}, "definitions": "The barrier for holes is the channel's valence edge less the insulator's, and that for electrons is the insulator's conduction edge less the channel's. By our own rule, the glass's valence edge passes over one filled level for every 20 anions, which in oxides usually puts it 0.2 to 0.7 eV under the highest, and with nitrogen can put it further. Its conduction edge passes over up to as many empty levels that are spread over fewer than ten atoms.", "run_times": ["r²SCAN and HSE06 on the channel's crystal in our DFT code (8 atoms): 44 s on 16 vCPUs (Intel Xeon).", "melt, quench and vibrations of the glass with PET-MAD, 6 runs (125 atoms): 1,093 to 1,283 s each on 4 vCPUs (Intel Xeon).", "r²SCAN relaxation of the glass in our DFT code, 6 runs (125 atoms): 181 to 916 s each on 16 vCPUs (AMD EPYC, Intel Xeon).", "levels of the glass in our DFT code, once with HSE06 and twice with dielectric-dependent PBE0, 6 runs (125 atoms): 374 to 967 s each on 16 vCPUs (AMD EPYC, Intel Xeon).", "melt and quench of the insulator on the channel with PET-MAD, 10 runs (258 atoms): 1,084 to 1,801 s each on 16 vCPUs (AMD EPYC).", "r²SCAN relaxation of the stack in our DFT code, 10 runs (258 atoms): 306 to 829 s each on 16 vCPUs (Intel Xeon)."]}